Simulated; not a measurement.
{"formula": "Ca2NiO3Br", "space_group": "P4/nmm", "property": "magnetic ground state among collinear orders", "method": {"name": "r²SCAN+U+rVV10 (U = 2.4 eV on Ni)", "program": "dft", "known_error": "On oxides and halides with a U in our tests, it told rightly whether a magnet has a net moment or is an antiferromagnet in 158 of 184, missed measured ordered moments by 0.3 μB on average, and gave an order to 10 of 11 that really have none. Its competing phases and elements may have used any of our builds. Put on one zero, their energies agreed within 0.13 meV per atom in nine of ten, but about one magnetic run in fifty ended in another state."}, "notes": ["The moments are spins alone, and a site's is that within a sphere whose radius is about 0.4 of its atom's shortest bond.", "A label such as O2 counts that element's sites, in the structure's order.", "The polarisation is averaged over about 0.1 eV."], "caution": "Some of these results are doubtful; see the notes after them.", "structure": {"origin_choice": 2, "cell": {"a": 3.731, "c": 14.834}, "sites": [["Ca", "2c", 0.25, 0.25, 0.0857], ["Ca", "2c", 0.25, 0.25, 0.3099], ["Ni", "2c", 0.25, 0.25, 0.8072], ["O", "2c", 0.25, 0.25, 0.9354], ["O", "4f", 0.75, 0.25, 0.2106], ["Br", "2c", 0.25, 0.25, 0.5953]], "relaxed_in": "r²SCAN+U+rVV10 (U = 2.4 eV on Ni)", "starting_structure": "a calculated one, made by putting other elements into a structure from the Materials Project or the Crystallography Open Database and relaxing it with the learned potential PET-OMat"}, "values": {"magnetic_order": "ferromagnetic", "kind_of_order_is_decided_in_this_method": false, "net_moment_μB_per_formula_unit": 1.0, "magnetisation_T": 0.11, "site_moments_μB": {"Ni": 1.08, "O2": -0.09}, "spin_polarisation_at_fermi_level_percent": 100, "whole_band_gap_of_the_insulating_spin_eV": 1.92, "list_of_orders": [{"order": "parallel spins", "energy_meV_per_magnetic_atom": 0}, {"order": "spins opposed in none of the Ni–Ni pairs at 3.73 Å, none at 6.30 Å and all at 9.51 Å", "energy_meV_per_magnetic_atom": 0.1}, {"order": "spins opposed in none of the Ni–Ni pairs at 3.73 Å, all at 6.30 Å and none at 9.51 Å", "energy_meV_per_magnetic_atom": 17.6}, {"order": "spins opposed in none of the Ni–Ni pairs at 3.73 Å, all at 6.30 Å and all at 9.51 Å", "energy_meV_per_magnetic_atom": 18.8}, {"order": "spins opposed in all of the Ni–Ni pairs at 3.73 Å, half at 6.30 Å and half at 9.51 Å", "energy_meV_per_magnetic_atom": 147}]}, "ground_state": {"method": "r²SCAN+U+rVV10", "program": "dft", "energy_above_hull_meV_per_atom": 41}, "notes_on_the_results": {"notes": ["By their coarse meshes of k-points, the list's energies can be several meV off.", "The magnetic order is undecided, since the lowest states are too close to rank with confidence. One of them has opposed spins and no net moment, and the values are for another. The pairs that O bridges at over 140° are Ni–O–Ni at 3.73 Å (164°).", "This is the lowest state found from 18 collinear starts. The list's distances and energies, per Ni, are from rougher runs with fewer k-points, on the structure relaxed from parallel spins. With the two compared states relaxed and with the full k-points, the best other state lies 0.1 meV per Ni higher. The list leaves out further states, from +45 up.", "The Ni ions lie on a symmetry axis and, by a rough count from the net moment, may have their d level partly filled, and no run started from a Jahn–Teller distortion that alternates from ion to ion. So r²SCAN+U+rVV10 could have missed a gap that needs such a distortion, or an order of the orbitals or charges.", "The electrons with a U may settle in several states, and this is the lowest that a search found in this cell.", "It is a half-metal, with its gap in the minority spin.", "The crystal comes out as a metal with its U, which suits insulators: a U favours moments, and an order of charges or orbitals that would open a gap can be missed."]}}